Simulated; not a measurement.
{"formula": "Na2CdGe2S6", "space_group": "Cc", "property": "the gap, split-off energies, and Rashba and valley splittings of an insulator", "method": {"name": "a study of the band edges with spin–orbit coupling, starting from the crystal as relaxed in r²SCAN", "program": "dft", "settings": {"functional": "r2SCAN"}, "run_in": "r²SCAN with spin–orbit coupling", "as_run": ["The DFT code calculated the crystal again in r²SCAN with spin–orbit coupling, self-consistently and with no atom moved."], "in_general": "The DFT code finds the band edges self-consistently with spin–orbit coupling, on the ground state's structure. A Rashba or other linear coefficient is half the slope at which the spins' branches part, from where time reversal joins them. In r²SCAN, split-off energies lie typically 5% under the measurements in Carrier and Wei (arXiv:cond-mat/0403409). One giant Rashba splitting matches Sakano's photoemission (arXiv:1205.3005). The gaps are too narrow. The DFT code gives the levels and spins. Our own scripts take their differences and slopes, and take the crystal field out of a split-off energy by Hopfield's model."}, "notes": ["The DFT code calculated the crystal again in r²SCAN with spin–orbit coupling, self-consistently and with no atom moved."], "values": {"band_gap_with_spin–orbit_coupling_in_r²SCAN_in_eV": 2.8, "split-off_energy_of_the_valence_edge_in_r²SCAN_in_eV": null, "spin_splitting_at_the_valence_edge_in_r²SCAN_in_meV": 0, "linear_coefficient_of_the_valence_edge's_spin_splitting_in_r²SCAN_in_eV_Å": 0.03, "share_of_Rashba's_pattern_in_the_valence_edge's_spins_in_r²SCAN_in_%": 0, "share_of_the_valence_edge's_spins_on_one_axis_in_r²SCAN_in_%": null, "overall_share_of_the_valence_edge's_spins_on_one_axis_in_r²SCAN_in_%": null, "split-off_energy_of_the_conduction_edge_in_r²SCAN_in_eV": null, "spin_splitting_at_the_conduction_edge_in_r²SCAN_in_meV": 0, "linear_coefficient_of_the_conduction_edge's_spin_splitting_in_r²SCAN_in_eV_Å": 0.01, "share_of_Rashba's_pattern_in_the_conduction_edge's_spins_in_r²SCAN_in_%": 0, "share_of_the_conduction_edge's_spins_on_one_axis_in_r²SCAN_in_%": null, "overall_share_of_the_conduction_edge's_spins_on_one_axis_in_r²SCAN_in_%": null, "valley_splitting_of_the_valence_edge_in_r²SCAN_in_meV": 0}, "structure": {"cell": {"a": 7.338, "b": 12.692, "c": 11.657, "beta": 98.74}, "sites": [["Na", "4a", 0, 0.0091, 0], ["Na", "4a", 0.109, 0.3001, 0.6366], ["Cd", "4a", 0.1693, 0.2503, 0.2895], ["Ge", "4a", 0.0419, 0.6385, 0.512], ["Ge", "4a", 0.3565, 0.0234, 0.7637], ["S", "4a", 0.0962, 0.0553, 0.2746], ["S", "4a", 0.1125, 0.4327, 0.8468], ["S", "4a", 0.304, 0.3417, 0.1265], ["S", "4a", 0.3497, 0.1864, 0.8159], ["S", "4a", 0.3707, 0.2804, 0.485], ["S", "4a", 0.3908, -0.0012, 0.575]], "relaxed_in": "r²SCAN", "starting_structure": "a measured one from the Crystallography Open Database"}, "notes_on_the_results": {"notes": ["Band gap with the coupling: 2.80 eV, direct, at Γ, against 2.80 eV without it.", "Without the coupling, neither edge is a threefold level that lies clear of the other bands, so no split-off energy is given.", "Spins at the valence edge: the band's two branches lie within 1 meV of each other. Near Γ they have no splitting that is linear in k, or one with a coefficient under 0.05 eV Å. The fit gives about 0.029, which is too small for this tool to resolve.", "Spins at the conduction edge: the band's two branches lie within 1 meV of each other. Near Γ they have no splitting that is linear in k, or one with a coefficient under 0.05 eV Å. The fit gives about 0.010, which is too small for this tool to resolve."]}, "run_times": {"this_calculation": ["r²SCAN+SOC single point with band energies (22 atoms, 18 k-points, with a search for the band edges over many further k-points): 90 s on 16 vCPUs (AMD EPYC)."]}}